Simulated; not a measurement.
{"formula": "Sc4SnAsTe2", "space_group": "P2/m", "property": "electric field gradients and quadrupole couplings", "method": {"name": "r²SCAN", "program": "dft", "known_error": "In our tests on 74 crystals, 83 quadrupole couplings of various elements lay typically 10% from the measured ones, and within 25% four times in five, though small ones can be far off."}, "notes": ["The gradients are for atoms at rest. Vzz is the tensor's principal value of largest size. A coupling is the size of eQVzz/h, for the isotope's tabulated quadrupole moment Q (Stone, IAEA, INDC(NDS)-0833, 2021). A site's number counts its element's sites in the structure's order.", "Spin–orbit coupling is left out, which can move the gradients at and beside Sn and Te. In our tests it moved some heavy elements' by next to nothing, and Bi's in Bi₂Se₃ by over half."], "caution": "Some of these results are doubtful; see the notes after them.", "structure": {"cell": {"a": 7.093, "b": 4.075, "c": 7.134, "beta": 109.14}, "sites": [["Sc", "2m", 0.2681, 0, 0.7789], ["Sc", "2n", 0.2524, 0.5, 0.2296], ["Sn", "1a", 0, 0, 0], ["As", "1e", 0.5, 0.5, 0], ["Te", "1f", 0, 0.5, 0.5], ["Te", "1g", 0.5, 0, 0.5]], "relaxed_in": "r²SCAN", "starting_structure": "a calculated one from the Alexandria database"}, "values": {"sites": {"Sc1": {"Vzz_1e21_V_per_m2": -0.94, "asymmetry": 0.17, "isotope": "45Sc", "quadrupole_coupling_size_MHz": 5.0, "highest_NQR_line_MHz": 1.07}, "Sc2": {"Vzz_1e21_V_per_m2": 0.93, "asymmetry": 0.26, "isotope": "45Sc", "quadrupole_coupling_size_MHz": 4.97, "highest_NQR_line_MHz": 1.06}, "Sn": {"Vzz_1e21_V_per_m2": -1.72, "asymmetry": 0.12}, "As": {"Vzz_1e21_V_per_m2": -0.56, "asymmetry": 0.5, "Vzz_axis": "at 41° to its shortest bond (to Sc)", "isotope": "75As", "quadrupole_coupling_size_MHz": 4.24, "highest_NQR_line_MHz": 2.21}, "Te1": {"Vzz_1e21_V_per_m2": 2.18, "asymmetry": 0.45}, "Te2": {"Vzz_1e21_V_per_m2": 2.41, "asymmetry": 0.88}}}, "ground_state": {"method": "r²SCAN", "program": "dft", "energy_above_hull_meV_per_atom": 48, "magnetic_order": "none"}, "notes_on_the_results": {"notes": ["By Löwdin's projections, As's p orbital along the axis of Vzz holds 1.39 electrons, and the two across it 1.41 each on average. These counts move charge from anions to cations, so they compare only between sites with like neighbours, and to about 0.03 electron. In our tests an imbalance of under 0.2 electron followed the gradient poorly.", "At Sc1, Sc2, Sn, Te1 and Te2, a coarser mesh of k-points may change the gradient by up to a quarter, or by 0.04 × 10²¹ V/m² where it is small.", "Where the asymmetry is near 1, Vzz's sign and axis say little."]}, "run_times": {"this_property": ["r²SCAN single point with electric field gradients, 2 runs (8 atoms): 20 s (960 k-points) and 36 s (1,920 k-points) on 16 vCPUs (AMD EPYC).", "r²SCAN single point (8 atoms, 432 k-points): 17 s on 16 vCPUs (AMD EPYC).", "Together these used 19 vCPU-minutes."]}}